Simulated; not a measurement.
{"formula": "HfZrNi2Sn2", "space_group": "Pm", "property": "Bader charges", "method": {"name": "r²SCAN, with Bader's analysis of the density", "program": "our DFT code", "known_error": "In our tests on over 100 crystals, our DFT code's and VASP's mean charges of an element differed by 0.01 e in the median, and by about 0.3 e at most, in perchlorates, where our DFT code's match a calculation with all the electrons."}, "notes": ["A Bader charge is not an oxidation state: in a salt it's usually smaller, and in an alloy it also counts how the atoms share the space.", "Our own script averages the atoms' charges, and gives any maximum of the density on a bond between two like atoms of a non-metal or metalloid to those atoms.", "The values leave out spin–orbit coupling.", "The remaining notes are on the crystal's structure and ground state.", "In an intermetallic compound, boride, carbide or silicide of a transition metal, the gap in r²SCAN can be too wide as well as too narrow."], "structure": {"cell": {"a": 8.62, "b": 4.31, "c": 12.93, "beta": 109.47}, "sites": [["Hf", "1a", 0, 0, 0], ["Hf", "1a", 0.2501, 0, 0.5], ["Hf", "1a", 0.5, 0, 0.9996], ["Hf", "1b", 0.125, 0.5, 0.75], ["Zr", "1a", 0.7498, 0, 0.4998], ["Zr", "1b", 0.375, 0.5, 0.2497], ["Zr", "1b", 0.6251, 0.5, 0.7498], ["Zr", "1b", 0.875, 0.5, 0.25], ["Ni", "1a", 0.0639, 0, 0.6256], ["Ni", "1a", 0.3117, 0, 0.1236], ["Ni", "1a", 0.5614, 0, 0.6247], ["Ni", "1a", 0.8121, 0, 0.1237], ["Ni", "1b", 0.1877, 0.5, 0.3757], ["Ni", "1b", 0.4367, 0.5, 0.8753], ["Ni", "1b", 0.6876, 0.5, 0.3749], ["Ni", "1b", 0.9388, 0.5, 0.8754], ["Sn", "1a", 0.125, 0, 0.2499], ["Sn", "1a", 0.374, 0, 0.7502], ["Sn", "1a", 0.6244, 0, 0.2489], ["Sn", "1a", 0.8766, 0, 0.7506], ["Sn", "1b", 0.0017, 0.5, 0.5009], ["Sn", "1b", 0.2497, 0.5, 0.9992], ["Sn", "1b", 0.4988, 0.5, 0.4999], ["Sn", "1b", 0.7498, 0.5, 0.9996]], "relaxed_in": "r²SCAN", "starting_structure": "a calculated one from the Open Quantum Materials Database"}, "values": {"mean_charges_e": {"Hf": 1.6, "Zr": 1.56, "Ni": -1.17, "Sn": -0.4}, "mean_basin_volumes_Å3": {"Hf": 15.1, "Zr": 15.0, "Ni": 17.3, "Sn": 24.3}}, "ground_state": {"method": "r²SCAN", "program": "our DFT code", "energy_above_hull_meV_per_atom": 0, "magnetic_order": "none"}, "run_times": {"this_property": ["Our DFT code, r²SCAN single point with Bader charges (24 atoms, 100 k-points): 63 s on 16 vCPUs (AMD EPYC)."]}}